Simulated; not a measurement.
{"formula": "CdIn4P4Se", "space_group": "R3m", "property": "surface energy and band edges", "of": {"face": "(1 1 -2 0)", "termination": "CdIn4P4Se, with CdIn4P4Se at 2.09 Å beneath it as cut"}, "method": {"name": "r²SCAN+rVV10 on a slab, with HSE06 for the band edges that are marked so", "program": "dft", "known_error": "In our tests on ten faces, ionisation energies were on average 0.4 eV off in HSE06 and 0.8 in r²SCAN, and up to 1.1 and 1.7 too low (MgO), and seven faces' affinities 0.3 and 0.4 eV off on average, and up to 0.9 and 1.2; the surface energy is untested."}, "notes": ["The cut breaks 6.4 In–P (2.54 to 2.55 Å) and 1.6 Cd–Se (2.66 Å) bonds per nm², for the two new faces together.", "The slab is bare and stoichiometric. A learned potential (PET-OMat) chose its cut and starting positions, from which r²SCAN+rVV10 relaxed it, with its middle held. A reconstruction may have been missed."], "caution": "The crystal's structure or ground state is in some doubt; see the notes after the results.", "structure": {"cell": {"a": 4.178, "c": 51.618}, "sites": [["Cd", "3a", 0, 0, 0], ["In", "3a", 0, 0, 0.1957], ["In", "3a", 0, 0, 0.3977], ["In", "3a", 0, 0, 0.5945], ["In", "3a", 0, 0, 0.7967], ["P", "3a", 0, 0, 0.0484], ["P", "3a", 0, 0, 0.2455], ["P", "3a", 0, 0, 0.4475], ["P", "3a", 0, 0, 0.8464], ["Se", "3a", 0, 0, 0.645]], "relaxed_in": "r²SCAN+rVV10", "starting_structure": "a calculated one, made by putting other elements into a structure from the Materials Project or the Crystallography Open Database and relaxing it with the learned potential PET-OMat", "slab": {"atoms": 80, "thickness_A": 16.7, "surface_cell": {"a": 7.24, "b": 17.37, "gamma": 82.0}}}, "values": {"surface_energy_J_per_m2": 0.77, "ionisation_energy_eV": 5.42, "electron_affinity_eV": 4.53, "ionisation_energy_hse06_eV": 5.61, "electron_affinity_hse06_eV": 4.35, "gap_at_face_eV": 0.89, "tensile_surface_stress_averaged_over_directions_N_per_m": 0.5, "outer_atoms_move_out_from_slab_middle_A": {"P": 0.21, "In": -0.47, "Cd": -0.33, "Se": 0.33}}, "ground_state": {"method": "r²SCAN+rVV10", "program": "dft", "energy_above_hull_meV_per_atom": 11, "magnetic_order": "none"}, "notes_on_the_results": {"notes": ["The remaining notes are on the crystal's structure and ground state.", "At its size, the gap in r²SCAN+rVV10 is typically 20 to 40% too narrow, by our tests, and can be under half the real one."]}, "run_times": {"this_property": ["The learned potential PET-OMat, first guess at the structure, which DFT may not use (10 atoms): 9 s on 4 vCPUs (AMD EPYC).", "The learned potential PET-OMat, screening and relaxations of candidate slabs, 4 runs (at most 128 atoms): from 34 s (1 face) to 5.7 min (14 faces) on 16 vCPUs, summing to 8.6 min.", "r²SCAN+rVV10 relaxation in a fixed cell (50 atoms, 8 k-points, cell with vacuum, 4 steps): 6 s on one H100 GPU.", "r²SCAN+rVV10 relaxation in a fixed cell (80 atoms, 8 k-points, cell with vacuum, 6 steps): 2.7 min on 16 vCPUs (AMD EPYC).", "r²SCAN+rVV10 single point, 3 runs: from 31 s (10 atoms, 112 k-points) to 3.8 min (50 atoms, 8 k-points, cell with vacuum) on 4 vCPUs (Intel Xeon), summing to 5.0 min.", "r²SCAN+rVV10 single point, 4 runs: from 37 s (20 atoms, 56 k-points) to 2.0 min (80 atoms, 7 k-points, cell with vacuum) on 16 vCPUs, summing to 4.7 min.", "r²SCAN+rVV10 single point, 2 runs: 7 s (40 atoms, 104 k-points, cell with vacuum) and 7 s (20 atoms, 416 k-points) on one H100 GPU.", "r²SCAN+rVV10 single point with band energies, 2 runs (80 atoms, cell with vacuum): 3.2 min (8 k-points, bands at 17 k-points) and 3.6 min (7 k-points, bands at 15 k-points) on 16 vCPUs (AMD EPYC).", "HSE06 single point with band energies (10 atoms, 100 k-points, bands at 1 k-point): 37 s on 16 vCPUs (AMD EPYC).", "r²SCAN+rVV10 single point with band energies (10 atoms, 100 k-points, bands at 1 k-point): 10 s on 4 vCPUs (AMD EPYC).", "r²SCAN+rVV10 single point, 16 runs: from 17 s (50 atoms, 3 k-points, cell with vacuum) to 9.1 min (100 atoms, 28 k-points, cell with vacuum) on 16 vCPUs (AMD EPYC), summing to 41 min.", "r²SCAN+rVV10 single point (20 atoms, 15 k-points, cell with vacuum): 29 s on 4 vCPUs (AMD EPYC).", "HSE06 single point, 3 runs (cell with vacuum): from 68 s (20 atoms, 15 k-points) to 2.6 min (50 atoms, 4 k-points) on 16 vCPUs (AMD EPYC), summing to 6.4 min.", "r²SCAN+rVV10 relaxation in a fixed cell, 5 runs (cell with vacuum): from 27 s (20 atoms, 24 k-points, 6 steps) to 2.0 min (80 atoms, 6 k-points, 5 steps) on 16 vCPUs (AMD EPYC), summing to 5.4 min.", "Together these used 21 vCPU-hours and 20 s of an H100.", "These runs were for 7 cuts of its faces together."]}}